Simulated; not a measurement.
{"formula": "HfTi3O8", "space_group": "P-1", "property": "surface energy and band edges", "of": {"face": "(0 1 -1)", "termination": "TiO, with half a plane of O at 0.20 Å and 2 O at 0.94 Å beneath it as cut"}, "method": {"name": "r²SCAN on a slab, with HSE06 for the band edges that are marked so", "program": "dft", "known_error": "In our tests on ten faces, ionisation energies were on average 0.4 eV off in HSE06 and 0.8 in r²SCAN, and up to 1.1 and 1.7 too low (MgO), and seven faces' affinities 0.3 and 0.4 eV off on average, and up to 0.9 and 1.2; the surface energy is untested."}, "notes": ["The cut isn't flat, but goes round some atoms.", "The cut breaks 22.3 Ti–O (1.97 to 2.27 Å) and 3.7 Hf–O (2.15 Å) bonds per nm², for the two new faces together.", "The slab is bare and stoichiometric. A learned potential (PET-OMat) chose its cut and starting positions, from which r²SCAN relaxed it, with its middle held. A reconstruction may have been missed.", "The values leave out spin–orbit coupling.", "The remaining notes are on the crystal's structure and ground state.", "The gap in r²SCAN is typically 20 to 30% too narrow, by our tests."], "caution": "Some of these results are doubtful; see the notes after them.", "structure": {"cell": {"a": 4.891, "b": 5.16, "c": 9.853, "alpha": 91.16, "beta": 90.99, "gamma": 99.23}, "sites": [["Hf", "2i", 0.2148, 0.2923, 0.228], ["Ti", "2i", 0.2172, 0.2761, 0.7245], ["Ti", "2i", 0.2349, 0.7904, 0.5234], ["Ti", "2i", 0.2372, 0.7901, 0.0265], ["O", "2i", 0.0377, 0.0412, 0.3764], ["O", "2i", 0.0461, 0.0427, 0.8702], ["O", "2i", 0.0598, 0.5562, 0.3781], ["O", "2i", 0.0687, 0.5327, 0.881], ["O", "2i", 0.4231, 0.6312, 0.6524], ["O", "2i", 0.4411, 0.1368, 0.5934], ["O", "2i", 0.4409, 0.6567, 0.1605], ["O", "2i", 0.4441, 0.1448, 0.0863]], "relaxed_in": "r²SCAN", "starting_structure": "an ordered model of a disordered alloy, made by putting other elements into a structure from the Materials Project or the Crystallography Open Database and relaxing it with the learned potential PET-OMat", "slab": {"atoms": 120, "thickness_A": 22.8, "surface_cell": {"a": 4.89, "b": 11.03, "gamma": 84.8}}}, "values": {"surface_energy_J_per_m2": 1.04, "ionisation_energy_eV": 7.71, "electron_affinity_eV": 4.83, "ionisation_energy_hse06_eV": 8.45, "electron_affinity_hse06_eV": 4.39, "gap_at_face_eV": 2.87, "tensile_surface_stress_averaged_over_directions_N_per_m": 0.3, "outer_atoms_move_out_from_slab_middle_A": {"O": -0.43, "Ti": -0.8}}, "ground_state": {"method": "r²SCAN", "program": "dft", "energy_above_hull_meV_per_atom": 50, "magnetic_order": "none"}, "notes_on_the_results": {"notes": ["Relaxing forms new Ti–O bonds of 1.92 Å in place of severed ones.", "It moves Ti atoms by up to 1.2 Å, so the values are of a face that has rearranged, and may no longer end as it was cut.", "The surface stress isn't converged with thickness: a thinner slab gives 0.0 N/m."]}, "run_times": {"this_property": ["The learned potential PET-OMat, first guess at the structure, which DFT may not use (24 atoms): 11 s on 4 vCPUs (AMD EPYC).", "The learned potential PET-OMat, screening and relaxations of candidate slabs, 4 runs: from 2.2 min (at most 128 atoms, 1 face) to 14 min (at most 128 atoms, 18 faces) on 16 vCPUs (AMD EPYC), summing to 25 min.", "r²SCAN relaxation in a fixed cell, 6 runs (8 k-points, cell with vacuum): from 45 s (72 atoms, 7 steps) to 3.2 min (144 atoms, 10 steps) on 16 vCPUs (AMD EPYC), summing to 11 min.", "r²SCAN single point, 12 runs: from 7 s (24 atoms, 75 k-points) to 74 s (144 atoms, 8 k-points, cell with vacuum) on 16 vCPUs (AMD EPYC), summing to 5.7 min.", "r²SCAN single point with band energies, 3 runs (bands at 22 k-points, cell with vacuum): from 99 s (120 atoms, 10 k-points) to 2.3 min (144 atoms, 8 k-points) on 16 vCPUs (AMD EPYC), summing to 5.9 min.", "r²SCAN single point with band energies, 2 runs (24 atoms, bands at 1 k-point): 9 s (32 k-points) and 12 s (50 k-points) on 4 vCPUs (AMD EPYC).", "HSE06 single point with band energies (24 atoms, 50 k-points, bands at 5 k-points): 52 s on 16 vCPUs (AMD EPYC).", "HSE06 single point, 2 runs (72 atoms, 6 k-points, cell with vacuum): 2.0 to 2.7 h each on 16 vCPUs (AMD EPYC).", "HSE06 single point (96 atoms, 3 k-points, cell with vacuum): 15 min on 32 vCPUs (AMD EPYC).", "Together these used 97 vCPU-hours.", "These runs were for 3 cuts of its faces together."]}}